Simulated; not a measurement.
{"formula": "Mg3Pt3CuZn2", "space_group": "P-62m", "property": "relaxed structure and formation energy", "method": {"name": "r²SCAN", "program": "our DFT code", "known_error": "On alloys and other crystals with few anions or none in our tests, it missed measured formation enthalpies by 0.05 eV per atom and volumes by 1.5% on average. Its competing phases and elements may have used any of our builds. Put on one zero, their energies agreed within 0.13 meV per atom in nine of ten, but about one magnetic run in fifty ended in another state."}, "notes": ["A learned potential took the relaxation's first steps, and DFT finished it. No distortion of lower symmetry was looked for, except any that an order of spins or orbitals brings, so the crystal may be unstable against one.", "The values with spin–orbit coupling rest on a further run, with no atom moved. All the others leave it out. In our tests on six compounds, our DFT code and VASP differed by 0.01 eV per atom on average in the coupling's effect on the formation energy.", "The hull is built from a list of measured and predicted phases of these elements, in the same method. Most of those were relaxed by a learned potential and then loosely by DFT, which in a few left the potential's cell as it was.", "In our tests the cohesive energies of 22 transition metals missed by 0.4 eV per atom on average, and a compound carries its elements' errors in proportion.", "The states at the Fermi level are averaged over about 0.1 eV.", "The formation energy is relative to hcp Mg, fcc Pt, fcc Cu and hcp Zn.", "Our list of phases has no other structure of this formula, so none was compared."], "values": {"formation_energy_eV_per_atom": -0.584, "energy_above_hull_meV_per_atom": 77, "cohesive_energy_eV_per_atom": 3.81, "band_gap_eV": 0.0, "states_at_fermi_level_per_eV_per_atom": 0.26, "unenhanced_sommerfeld_coefficient_mJ_per_K2_per_mol_of_atoms": 0.62, "density_g_per_cm3": 10.64, "volume_Å3_per_atom": 14.78, "magnetic_order": "none", "formation_energy_with_spin_orbit_eV_per_atom": -0.563, "band_gap_with_spin_orbit_eV": 0.0, "states_at_fermi_level_with_spin_orbit_per_eV_per_atom": 0.27, "dimensions_of_bonding": 3, "is_polar": false, "nearest_neighbours_Å": {"Mg–Cu": 2.57, "Mg–Zn": 2.62, "Pt–Cu": 2.72}, "neighbours": {"Mg": "2 Cu at 2.57 Å, 2 Zn at 2.62 Å, 2 Mg at 2.83 Å and 6 Pt (4 at 2.86 and 2 at 2.87 Å) [anticuboctahedron]", "Pt": "1 Cu at 2.72 Å, 4 Zn at 2.73 Å, 2 Pt at 2.83 Å and 6 Mg (4 at 2.86 and 2 at 2.87 Å)", "Cu": "6 Mg at 2.57 Å, 3 Pt at 2.72 Å and 2 Cu at 2.83 Å", "Zn": "3 Mg at 2.62 Å, 6 Pt at 2.73 Å and 2 Zn at 2.83 Å"}, "lowest_mixture_of_other_formulas": [{"formula": "Mg2Pt2Zn", "space_group": "Immm", "share_of_atoms": 0.741, "formation_energy_eV_per_atom": -0.775, "structure_is_from": "Alexandria"}, {"formula": "Cu3Zn", "space_group": "Pm-3m", "share_of_atoms": 0.148, "formation_energy_eV_per_atom": -0.076, "structure_is_by_analogy": true}, {"formula": "MgPtZn", "space_group": "Imma", "share_of_atoms": 0.111, "formation_energy_eV_per_atom": -0.683, "structure_is_by_analogy": true}], "energy_above_that_mixture_meV_per_atom": 77}, "structure": {"cell": {"a": 7.364, "c": 2.832}, "sites": [["Mg", "3f", 0.2913, 0, 0], ["Pt", "3g", 0.6305, 0, 0.5], ["Cu", "1b", 0, 0, 0.5], ["Zn", "2c", "1/3", "2/3", 0]], "relaxed_in": "r²SCAN", "before_relaxation": {"source": "a calculated one from the Alexandria database", "space_group": "P-62m", "cell": {"a": 7.439, "c": 2.865}, "sites": [["Mg", "3f", 0.2911, 0, 0], ["Pt", "3g", 0.6308, 0, 0.5], ["Cu", "1b", 0, 0, 0.5], ["Zn", "2c", "1/3", "2/3", 0]]}}, "notes_on_the_results": {"notes": ["No lower state came from starting with parallel spins."]}, "run_times": {"relaxation_and_ground_state": ["The learned potential PET-MAD, first guess at the structure, which DFT may not use (9 atoms): 14 s on 4 vCPUs (AMD EPYC).", "Our DFT code, r²SCAN single point, 5 runs (9 atoms): from 17 s (300 k-points, light settings) to 37 s (833 k-points) on 4 vCPUs (Intel Xeon), summing to 2.1 min.", "Our DFT code, r²SCAN relaxation (9 atoms, 325 k-points, 5 steps): 34 s on 4 vCPUs (Intel Xeon).", "Our DFT code, r²SCAN relaxation (9 atoms, 833 k-points, 4 steps): 9 s on 16 vCPUs (AMD EPYC).", "Our DFT code, r²SCAN single point with band energies (9 atoms, 378 k-points, bands at 164 k-points): 64 s on 4 vCPUs (Intel Xeon).", "Our DFT code, r²SCAN single point with density of states (9 atoms, 160 k-points, 1,280-point k-mesh for the density of states): 35 s on 4 vCPUs (Intel Xeon).", "Our DFT code, r²SCAN+SOC single point with density of states (9 atoms, 160 k-points, 1,280-point k-mesh for the density of states): 28 s on 16 vCPUs (Intel Xeon).", "Together these used 28 vCPU-minutes."]}}